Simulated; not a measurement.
{"formula": "Na2NiCl2F2", "space_group": "C2/m", "property": "electric field gradients and quadrupole couplings", "method": {"name": "r²SCAN+U (U = 2.4 eV on Ni)", "program": "our DFT code", "known_error": "In our tests on 74 crystals, none a known magnet or with a U, 83 quadrupole couplings lay typically 10% from the measured ones, but small ones can be far off, and in four salts with nearly degenerate d orbitals Fe's Mössbauer splittings were mostly 1.6 to 3 times too large."}, "notes": ["The gradients are for atoms at rest. Vzz is the tensor's principal value of largest size. A coupling is the size of eQVzz/h, for the isotope's tabulated quadrupole moment Q (Stone, IAEA, INDC(NDS)-0833, 2021).", "The gradient at Ni is less sure than the known error says. In our repeats of gradients over 0.3 × 10²¹ V/m² that passed our other checks, our DFT code's and VASP's sizes differed by over a quarter at 17 of 48 sites of Ni and 12 of 44 of Ir, against 4% of all others.", "The gradients are those of the magnetic state, whose order, uneven filling of the orbitals or slight distortion can give a site a gradient or an asymmetry that the structure's symmetry forbids. Where it makes a site's atoms differ, the largest is given. An NQR line leaves out the hyperfine field of that order, which would split it.", "The remaining notes are on the crystal's structure and ground state.", "In our tests on five chlorides and bromides, the gap in r²SCAN with a U was up to 1.5 eV too narrow. We have tested no fluoride, whose gap may be several eV too narrow.", "r²SCAN+U can choose the wrong magnetic order, or give one to a crystal that really has none."], "caution": "The crystal's structure or ground state is in some doubt; see the notes after the results.", "structure": {"cell": {"a": 11.841, "b": 3.578, "c": 6.426, "beta": 120.16}, "sites": [["Na", "4i", 0.2077, 0, 0.6704], ["Ni", "2a", 0, 0, 0], ["Cl", "4i", 0.4268, 0, 0.1687], ["F", "4i", 0.1711, 0, 0.292]], "relaxed_in": "r²SCAN+U (U = 2.4 eV on Ni)", "starting_structure": "a calculated one from the Alexandria database"}, "values": {"sites": {"Na": {"Vzz_1e21_V_per_m2": 0.69, "asymmetry": 0.47, "isotope": "23Na", "quadrupole_coupling_size_MHz": 1.74, "highest_NQR_line_MHz": 0.903}, "Ni": {"Vzz_1e21_V_per_m2": -7.92, "asymmetry": 0.03, "isotope": "61Ni", "quadrupole_coupling_size_MHz": 31.0, "highest_NQR_line_MHz": 15.5}, "Cl": {"Vzz_1e21_V_per_m2": -7.38, "asymmetry": 0.27, "Vzz_axis": "at 90° to its shortest bond (to Ni)", "isotope": "35Cl", "quadrupole_coupling_size_MHz": 14.6, "highest_NQR_line_MHz": 7.38}, "F": {"Vzz_1e21_V_per_m2": 7.18, "asymmetry": 0.05}}}, "ground_state": {"method": "r²SCAN+U", "program": "our DFT code", "energy_above_hull_meV_per_atom": 29, "magnetic_order": "ferromagnetic", "kind_of_order_is_decided_in_this_method": false}, "notes_on_the_results": {"notes": ["By Löwdin's projections, Cl's p orbital along the axis of Vzz holds 1.95 electrons, and the two across it 1.86 each on average. These counts move charge from anions to cations, so they compare only between sites with like neighbours, and to about 0.03 electron. In our tests an imbalance of under 0.2 electron followed the gradient poorly.", "The remaining notes are on the crystal's structure and ground state.", "The magnetic order is undecided, since the lowest states are too close to rank with confidence."]}, "run_times": {"this_property": ["Our DFT code, r²SCAN+U single point with electric field gradients (7 atoms, 384 k-points, spin-polarised): 24 s on 16 vCPUs (Intel Xeon).", "Our DFT code, r²SCAN+U single point (7 atoms, 384 k-points, spin-polarised): 28 s on 16 vCPUs (Intel Xeon).", "Together these used 14 vCPU-minutes."]}}